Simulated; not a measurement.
{"formula": "Pb5(PO4)3Br", "space_group": "P6_3/m", "property": "band gap under pressure", "method": {"name": "r²SCAN, from cells of slightly less and more volume with the shape and atoms relaxed, at 0 K", "program": "dft", "known_error": "In our tests of r²SCAN on nine mostly stiff crystals without moments, the gap's dE/d ln V was on average 1.0 eV from the measured one and its dE/dP 7 meV per GPa, though a soft crystal's error per GPa can be many times that."}, "notes": ["The slopes leave out spin–orbit coupling, which can change them.", "The remaining notes are on the crystal's structure and ground state.", "The gap in r²SCAN is typically 20 to 30% too narrow, by our tests.", "With spin–orbit coupling a gap in r²SCAN is usually too narrow, so it needn't be nearer the real one than the gap without."], "caution": "Some of these results are doubtful; see the notes after them.", "structure": {"cell": {"a": 10.145, "c": 7.323}, "sites": [["Pb", "4f", "1/3", "2/3", 0.0063], ["Pb", "6h", 0.265, 0.0129, 0.25], ["P", "6h", 0.4139, 0.3765, 0.25], ["O", "6h", 0.1345, 0.6465, 0.25], ["O", "6h", 0.5335, 0.1261, 0.25], ["O", "12i", 0.0919, 0.3643, 0.5798], ["Br", "2b", 0, 0, 0]], "relaxed_in": "r²SCAN", "starting_structure": "a calculated one from the Materials Cloud three-dimensional crystals database, as copied in the data set Massive Atomic Diversity"}, "values": {"gap_slope_with_pressure_meV_per_GPa": -33.4, "gap_slope_with_log_volume_eV": 1.89, "least_direct_gap_slope_with_log_volume_eV": 1.17, "hydrostatic_bulk_modulus_GPa": 56.7}, "ground_state": {"method": "r²SCAN", "program": "dft", "energy_above_hull_meV_per_atom": 0, "band_gap_eV": 3.71, "band_gap_with_spin_orbit_eV": 3.28, "magnetic_order": "none"}, "notes_on_the_results": {"notes": ["With 2% less and more volume (steps of 0.02 in ln V), and the shape and atoms relaxed, the pressure changes by +1.22 and −1.04 GPa, which is a bulk modulus of 56.7 GPa. Each 1% of volume changes a by 0.41% and c by 0.18%.", "The r²SCAN gap changes by −36 meV when squeezed and by +39 meV when stretched, so dE/d ln V is 1.89 eV and dE/dP is −33.4 meV per GPa.", "The least direct gap changes by −23 meV when squeezed and by +24 meV when stretched, so its dE/d ln V is 1.17 eV and its dE/dP is −20.6 meV per GPa.", "Its elastic constants didn't settle whether the structure is mechanically stable, and these results are for it with its symmetry kept.", "The remaining notes are on the crystal's structure and ground state.", "The ground state's band edges weren't searched for again with spin–orbit coupling, so its gap with that may be too wide."]}, "run_times": {"this_property": ["r²SCAN relaxation in a fixed cell, 5 runs (42 atoms, 80 k-points): from 17 s (1 step) to 43 s (6 steps) on 16 vCPUs (AMD EPYC), summing to 2.4 min.", "r²SCAN single point with band energies, 3 runs (42 atoms, bands at 24 k-points): from 12 s to 20 s (both of those: 36 k-points) on 16 vCPUs (AMD EPYC), summing to 50 s.", "Together these used 52 vCPU-minutes."]}}